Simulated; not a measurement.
{"formula": "C6H10CoO6", "space_group": "C2/c", "property": "band gap", "method": {"name": "HSE06, without phonons or spin–orbit coupling", "program": "dft", "known_error": "In our tests on 44 magnetic insulators of 3d metals, HSE06 missed the measured gap, mostly an edge of absorption, by 0.7 eV on average, and was usually too wide."}, "notes": ["Excitations within a partly filled d shell can absorb light far below this gap.", "Coordinates of k are in the reciprocal axes of the conventional cell.", "The remaining notes are on the crystal's structure and ground state.", "r²SCAN+U+rVV10 can choose the wrong magnetic order, or give one to a crystal that really has none."], "caution": "The crystal's structure or ground state is in some doubt; see the notes after the results.", "values": {"band_gap_eV": 3.64, "gap_type": "indirect, but nearly direct", "valence_top_at": "zone-boundary point k = (0.5, 0.5, −0.5)", "conduction_bottom_at": "zone-boundary point k = (0.5, 0.5, 0)", "least_direct_gap_eV": 3.66, "least_direct_gap_at": "zone-boundary point k = (1, 0, 0)", "sizes_of_the_largest_moments_within_atomic_spheres_μB": {"Co": 2.65}}, "structure": {"cell": {"a": 15.441, "b": 7.02, "c": 8.114, "beta": 115.57}, "sites": [["Co", "4c", 0.25, 0.25, 0], ["H", "8f", 0.041, 0.163, 0.9281], ["H", "8f", 0.0653, 0.3194, 0.4102], ["H", "8f", 0.0872, 0.4657, 0.2531], ["H", "8f", 0.1751, 0.298, 0.388], ["H", "8f", 0.1992, 0.4863, 0.6424], ["C", "8f", 0.041, 0.0423, 0.0114], ["C", "8f", 0.1199, 0.3968, 0.3861], ["C", "8f", 0.136, 0.0229, 0.651], ["O", "8f", 0.1394, 0.1582, 0.7551], ["O", "8f", 0.1602, 0.4571, 0.0201], ["O", "8f", 0.2106, 0.0642, 0.1604]], "relaxed_in": "r²SCAN+U+rVV10 (U = 2.3 eV on Co)", "starting_structure": "a measured one from the Crystallography Open Database"}, "ground_state": {"method": "r²SCAN+U+rVV10", "program": "dft", "energy_above_hull_meV_per_atom": 171, "band_gap_eV": 2.73, "magnetic_order": "antiferromagnetic"}, "notes_on_the_results": {"notes": ["The remaining notes are on the crystal's structure and ground state.", "The lowest calculated mixture of competing phases rests on the fitted energy of Co, with which that metal's compounds are usually off by 0.1 eV for each of its atoms, and seldom by over 0.3. Alloys and other metal-rich compounds of Co are left out in r²SCAN+U+rVV10, and one of them might lower the mixture."]}, "run_times": {"this_property": ["HSE06 single point with band energies (46 atoms, 3×3×3 k-mesh, bands at 7 k-points, spin-polarised): 1.7 min on 16 vCPUs (AMD EPYC)."]}}